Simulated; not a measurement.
{"formula": "ZrTeS", "space_group": "R3m", "property": "electric field gradients and quadrupole couplings", "method": {"name": "r²SCAN+rVV10", "program": "dft", "known_error": "In our tests on 74 crystals, 83 quadrupole couplings of various elements lay typically 10% from the measured ones, and within 25% four times in five, though small ones can be far off."}, "notes": ["The gradients are for atoms at rest. Vzz is the tensor's principal value of largest size. A coupling is the size of eQVzz/h, for the isotope's tabulated quadrupole moment Q (Stone, IAEA, INDC(NDS)-0833, 2021).", "Spin–orbit coupling is left out, which can move the gradients at and beside Te. In our tests it moved some heavy elements' by next to nothing, and Bi's in Bi₂Se₃ by over half."], "caution": "Some of these results are doubtful; see the notes after them.", "structure": {"cell": {"a": 3.839, "c": 19.401}, "sites": [["Zr", "3a", 0, 0, 0], ["Te", "3a", 0, 0, 0.2355], ["S", "3a", 0, 0, 0.7324]], "relaxed_in": "r²SCAN+rVV10", "starting_structure": "a calculated one from the Alexandria database"}, "values": {"sites": {"Zr": {"Vzz_1e21_V_per_m2": -0.3, "asymmetry": 0.0, "isotope": "91Zr", "quadrupole_coupling_size_MHz": 1.26, "highest_NQR_line_MHz": 0.378}, "Te": {"Vzz_1e21_V_per_m2": -9.74, "asymmetry": 0.0}, "S": {"Vzz_1e21_V_per_m2": 0.48, "asymmetry": 0.0, "Vzz_axis": "along c", "isotope": "33S", "quadrupole_coupling_size_MHz": 0.803, "highest_NQR_line_MHz": 0.402}}}, "ground_state": {"method": "r²SCAN+rVV10", "program": "dft", "energy_above_hull_meV_per_atom": 15, "magnetic_order": "none"}, "notes_on_the_results": {"notes": ["By Löwdin's projections, S's p orbital along the axis of Vzz holds 1.55 electrons, and the two across it 1.55 each on average. These counts move charge from anions to cations, so they compare only between sites with like neighbours, and to about 0.03 electron. In our tests an imbalance of under 0.2 electron followed the gradient poorly.", "At Zr and Te, a coarser mesh of k-points may change the gradient by up to a quarter, or by 0.04 × 10²¹ V/m² where it is small.", "The remaining notes are on the crystal's structure and ground state.", "Another structure of this formula, one built by analogy with a form of TiTeS, in space group P3m1, lies 7 meV per atom below the crystal.", "The ground state's bands, in r²SCAN+rVV10, touch or overlap only slightly, and that functional can close a real gap.", "Spin–orbit coupling takes the ground state's density of states at the Fermi level from 0.06 to 0.12 per eV per atom."]}, "run_times": {"this_property": ["r²SCAN+rVV10 single point with electric field gradients, 2 runs (3 atoms): 9 s (5,324 k-points) and 17 s (13,500 k-points) on 16 vCPUs (AMD EPYC).", "r²SCAN+rVV10 single point (3 atoms, 2,916 k-points): 24 s on 4 vCPUs (AMD EPYC).", "Together these used 8.5 vCPU-minutes."]}}